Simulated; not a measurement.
{"formula": "RbAg2SbS4", "space_group": "P3_221", "property": "relaxed structure and ground state", "method": {"name": "r²SCAN+D4", "program": "dft", "in_general": "The crystal is relaxed with density functional theory in a plane-wave PAW code, using r²SCAN+D4, with spin. That is r²SCAN, a meta-GGA functional, with the D4 correction for dispersion forces. DFT starts from a learned potential's guess (PET-MAD or PET-OMat) where that lies near the starting structure, and from the starting structure too where the guess goes far. A few collinear magnetic orders are tried wherever a moment survives, and the relaxation keeps the starting symmetry unless such an order lowers it. All this is at 0 K, for perfectly ordered crystals, without zero-point energy, spin–orbit coupling or a Hubbard U. D4 adds an attraction between pairs of atoms, whose strength goes by their elements, their numbers of neighbours and their estimated charges, and a term for triples. For many elements the pairs' strength can change abruptly with the number of neighbours, which put steps of up to 40 meV per atom in the energies of their measured crystals as we scaled the cells. Such steps turned up with Be, Na, Mg, K, Ca, Cr, Mn, Fe, Co, Ni, Rb, Sr, Tc, Ru, Pd, In, Sn, Cs, Ba, Eu, Re, Os, Tl and Pb, though seldom with some of them. Smaller ones, of up to about 7 meV per atom, also turned up with some of the other elements, most often Mo and W."}, "notes": ["The dispersion term of r²SCAN+D4 can change abruptly with an atom's number of neighbours. As we scaled measured crystals' cells, this put steps of up to 11 meV per atom in the energies of some with Rb. We didn't check this crystal or its elements' references for such a step. One could make its cell and energy wrong."], "values": {"volume_Å3_per_atom": 26.44, "density_g_per_cm3": 4.33, "formation_energy_eV_per_atom": -0.486, "band_gap_eV": 1.06, "least_direct_gap_eV": 1.18, "magnetic_order": "none"}, "structure": {"cell": {"a": 6.632, "c": 16.66}, "sites": [["Rb", "3a", 0.4447, 0, "2/3"], ["Ag", "6c", 0.0933, 0.3953, 0.5728], ["Sb", "3b", 0.2794, 0, "1/6"], ["S", "6c", 0.0205, 0.4979, 0.9474], ["S", "6c", 0.0944, 0.7614, 0.5067]], "relaxed_in": "r²SCAN+D4", "starting_structure": "a measured one from the Crystallography Open Database", "before_relaxation": {"space_group": "P3_221", "cell": {"a": 6.63, "c": 16.7}, "sites": [["Rb", "3a", 0.443, 0, "2/3"], ["Ag", "6c", 0.0979, 0.3807, 0.5705], ["Sb", "3b", 0.2782, 0, "1/6"], ["S", "6c", 0.0198, 0.4934, 0.9467], ["S", "6c", 0.0924, 0.7598, 0.5079]]}}, "measured": ["Measured at an unlisted temperature: a = 6.630 Å and c = 16.700 Å (Schimek et al., Journal of Solid State Chemistry, 1996; COD 1509707). The relaxed volume is 0.2% smaller. In the measured cell, the relaxed fractional coordinates put every atom within 0.13 Å of its measured place."], "notes_on_the_results": {"notes": ["Relaxed RbAg₂SbS₄: space group P3_221, 24 atoms in the primitive cell, 26.44 Å³ per atom, 4.33 g/cm³", "Neighbours: Rb has 8 S at 3.37 to 3.48 Å. Ag has 4 S at 2.49 to 2.69 Å [AgS₄, with angles of 93 to 142°]. Sb has 4 S (2 at 2.35 and 2 at 2.36 Å) [SbS₄ tetrahedron]. S1 has 1 Sb at 2.35 Å, 2 Ag at 2.50 and 2.69 Å and 2 Rb at 3.41 and 3.48 Å. S2 has 1 Sb at 2.36 Å, 2 Ag at 2.49 and 2.66 Å and 2 Rb at 3.37 and 3.44 Å. The shortest Ag–Sb distance is 3.80 Å and Rb–Ag 3.82 Å.", "DFT ends in this structure both from the starting structure and from a learned potential's guess.", "Formation energy: −0.486 eV per atom, from bcc Rb (space group Im-3m), fcc Ag (space group Fm-3m), rhombohedral Sb (space group R-3m) and orthorhombic S₈ (space group Fddd).", "Magnetism: no moments survive from a start with parallel spins.", "Band gap (r²SCAN+D4): 1.06 eV, indirect, from A to Γ. At their nearest, the two edges' k-points lie 0.19 Å⁻¹ apart. The least direct gap is 1.18 eV, at a point near k = (0, 0, 0.09). Here k is in the reciprocal axes of the conventional cell."]}, "run_times": {"this_calculation": ["r²SCAN+D4 single point, 2 runs (24 atoms, 36 k-points, spin-polarised): 9 to 20 s each on 16 vCPUs.", "r²SCAN+D4 single point (24 atoms, 72 k-points): 48 s on 4 vCPUs (AMD EPYC).", "r²SCAN+D4 relaxation (24 atoms, 36 k-points, 5 steps): 12 s on 16 vCPUs (AMD EPYC).", "r²SCAN+D4 relaxation (24 atoms, 9 k-points, 5 steps): 25 s on 4 vCPUs (AMD EPYC).", "r²SCAN+D4 single point with band energies, 2 runs (24 atoms, 36 k-points): 14 s (bands at 33 k-points) and 24 s (bands at 18 k-points) on 16 vCPUs.", "r²SCAN+D4 single point with band energies, 3 runs (24 atoms, 36 k-points): from 30 s to 36 s (both of those: bands at 6 k-points) on 4 vCPUs (AMD EPYC), summing to 97 s.", "Together these used 32 vCPU-minutes."]}}